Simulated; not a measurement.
{"formula": "La2NTeF", "space_group": "I-4m2", "property": "orbital make-up of the electronic states", "method": {"name": "r²SCAN, with Löwdin's projections of the states", "program": "our DFT code", "known_error": "In our tests on 61 crystals, our DFT code and VASP agreed within 0.05 eV on a centre and 1 point on a share nine times in ten, but another choice of orbitals often changes a share by 10 to 60% of itself, and typically moves a centre by 0.1 eV, or by 0.3 for an early metal's d and 0.7 for a metal's p."}, "notes": ["Our DFT code projects the states on free atoms' orbitals, made orthogonal by Löwdin's method, and our own script averages over energy, so counts and shares are approximate.", "A shell's centre is the mean energy of the middle 80% of its filled states, over all its element's atoms, and its marks are the means around their 10% and 90% points. Its count includes its share of the bonds, so a formally empty shell has one too.", "What a shell has below the lowest energy that is counted, as in the 2s bands of N, O and F, is left out, so its count can be short.", "Energies are from the valence-band top, and states are counted down to −12 eV, or −17 for Te 5s. A shell may have gaps between its marks, so its centre is a mean and needn't be a level. Weight in a distant band can pull a mark far out, and the centre too.", "The shares of the highest filled and the lowest empty state are means over any states that are degenerate with them. Those within 0.3 eV can differ, since a flatter band nearby can outweigh that state.", "The rest of the states lies in shells that aren't named, such as most elements' outer s, or in no orbital, as between the atoms. Most metals' empty p shells aren't projected on, so their neighbours' counts and shares take in part of that weight.", "The d shell of La is wide enough to take in part of the neighbours' states, so its weight in the filled states can be too high.", "The f shell of La is empty in the free atom, so its count is mixed in from other states, and its weight in the filled states depends much on the projection.", "r²SCAN puts the empty f levels of La too low, so their share of the lowest empty states can be too high.", "These states are calculated without spin–orbit coupling, which would split Te 5p.", "The remaining notes are on the crystal's structure and ground state.", "The gap in r²SCAN is typically 20 to 30% too narrow, by our tests.", "With spin–orbit coupling a gap in r²SCAN is usually too narrow, so it needn't be nearer the real one than the gap without."], "values": {"filled_shells": {"La 5d": {"electrons_per_atom": 1.5, "centre_eV": -2.97, "lower_mark_eV": -9.6, "upper_mark_eV": -0.7}, "La 4f": {"electrons_per_atom": 0.2, "centre_eV": -1.55, "lower_mark_eV": -7.3, "upper_mark_eV": -0.3}, "N 2p": {"electrons_per_atom": 3.9, "centre_eV": -1.09, "lower_mark_eV": -2.1, "upper_mark_eV": -0.3}, "Te 5s": {"electrons_per_atom": 1.7, "centre_eV": -9.98, "lower_mark_eV": -10.2, "upper_mark_eV": -9.6}, "Te 5p": {"electrons_per_atom": 4.7, "centre_eV": -1.57, "lower_mark_eV": -2.7, "upper_mark_eV": -0.3}, "F 2p": {"electrons_per_atom": 5.3, "centre_eV": -6.96, "lower_mark_eV": -7.3, "upper_mark_eV": -6.7}}, "shares_within_0.3_eV_of_the_valence_band_top_percent": {"Te 5p": 47, "N 2p": 34, "La 5d": 9, "La 4f": 6, "F 2p": 1, "the rest": 3}, "shares_within_0.3_eV_of_the_conduction_band_bottom_percent": {"La 5d": 64, "La 4f": 21, "N 2p": 3, "F 2p": 2, "Te 5p": 1, "the rest": 8}, "shares_of_the_highest_filled_state_percent": {"N 2p": 80, "La 4f": 11, "La 5d": 2, "Te 5p": 1, "the rest": 6}, "shares_of_the_lowest_empty_state_percent": {"La 5d": 65, "La 4f": 12, "N 2p": 6, "F 2p": 4, "Te 5s": 2, "the rest": 12}}, "structure": {"cell": {"a": 4.139, "c": 13.339}, "sites": [["La", "4e", 0, 0, 0.3449], ["N", "2c", 0, 0.5, 0.25], ["Te", "2a", 0, 0, 0], ["F", "2d", 0, 0.5, 0.75]], "relaxed_in": "r²SCAN", "starting_structure": "a calculated one from the Alexandria database"}, "ground_state": {"method": "r²SCAN", "program": "our DFT code", "energy_above_hull_meV_per_atom": 79, "magnetic_order": "none"}, "notes_on_the_results": {"notes": ["The remaining notes are on the crystal's structure and ground state.", "The crystal lies 79 meV per atom above another structure of this formula, one from our own calculations in space group Cmme."]}, "run_times": {"this_property": ["Our DFT code, r²SCAN single point with density of states (5 atoms, 7×7×7 k-mesh, 14×14×14 k-mesh for the density of states): 39 s on 4 vCPUs (AMD EPYC)."]}}